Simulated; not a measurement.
{"subject": "InGaZnO₄ with Hf on 11.1% of the In sites (1.4×10²¹ cm⁻³)", "series": ["Dopants on 11.1% of the In sites of InGaZnO₄ (1.4×10²¹ cm⁻³)", "Hf on In in InGaZnO₄"], "host": {"name": "InGaZnO₄", "space_group": "R3m", "conventional_vectors_ang": {"a": [-1.655, 2.867, 0.0], "b": [3.311, 0.0, 0.0], "c": [0.0, 0.0, -25.765]}, "about": "Its lattice was relaxed beforehand in our DFT code, with r²SCAN. It's a crystal with its Ga and Zn in separate layers. Real IGZO has those mixed, and in transistors is mostly amorphous.", "conduction_edge_at": "Γ", "valence_edge_at": "0.33 of the way from Γ to Z"}, "cell": {"about": "One neutral dopant in a periodic cell with the undoped lattice, so the dopants form an ordered array, all of them substitutional, with no pairs, clusters or compensating defects. It doesn't show whether so much can be dissolved, or how much of it would be active in a real sample. In particular, one neutral dopant can't form a negative DX centre by taking another's electron.", "formula": "Zn9In8Ga9O36Hf", "nearest_dopants_apart_ang": 9.9, "vectors_ang": [[-4.966, 8.601, 0.0], [9.932, 0.0, 0.0], [4.966, -0.956, -8.588]]}, "structure": {"method": "r²SCAN in VASP 6.6.1 (our patched build), on a k-mesh of 3×3×3, through Γ, with our own optimiser. PBEsol first relaxed 6 starts with no symmetry in a cell of 63 atoms: the dopant on its site, with its neighbours moved out or in, with a bond broken in either of two ways, and shaken. r²SCAN then relaxed the lowest few there, each with the symmetry that it nearly had, and the best once more with no symmetry and a bond stretched. A form with less symmetry is taken only if it's lower by about 0.03 eV. In r²SCAN, a dopant whose valence differs from the replaced atom's began with a moment, and unless one is given lost it, or was lower without it. A hybrid's own relaxation, which wasn't run, might trap a carrier that this leaves free.", "site": "In site, beside 6 O", "point_group": "m", "dopant's_move_ang": 0.05, "bonds_ang": ["O 2.098", "O 2.099", "O 2.099", "O 2.102", "O 2.102", "O 2.107"], "the_replaced_atom's_bonds_ang": ["O 2.185", "O 2.185", "O 2.185", "O 2.191", "O 2.191", "O 2.191"], "atoms_near_the_dopant_ang": ["Hf 0.000 0.000 0.000", "O 0.000 -1.793 1.089", "O 1.557 0.903 1.082", "O -1.557 0.903 1.082", "O 1.592 -0.921 -1.018", "O -1.592 -0.921 -1.018", "O 0.000 1.843 -1.021", "O 0.000 -0.002 -2.978", "In 1.663 -2.874 0.053", "In -1.663 -2.874 0.053", "In 3.322 0.001 0.043", "In -3.322 0.001 0.043", "In 1.659 2.883 0.047", "In -1.659 2.883 0.047", "Ga 0.000 1.914 -3.005", "Ga 1.658 -0.954 -3.010", "Ga -1.658 -0.954 -3.010", "Zn 1.646 0.960 3.071", "Zn -1.646 0.960 3.071", "Zn 0.000 -1.900 3.087", "O 0.000 0.011 3.647", "O 0.000 -3.796 -1.002", "O 3.291 1.906 -1.004", "O -3.291 1.906 -1.004", "O 3.296 -1.899 1.093", "O -3.296 -1.899 1.093", "O 0.000 3.807 1.096"], "other_forms": [{"energy_over_it_eV": 0.0, "site": "In site, beside 6 O", "point_group": "m", "dopant's_move_ang": 0.08, "bonds_ang": ["O 2.098", "O 2.098", "O 2.103", "O 2.105", "O 2.108", "O 2.108"]}], "notes": ["This cell's shape keeps only a mirror of the crystal's symmetry.", "Another site or form lies close, and the other methods might prefer it."]}, "lattice_strain": {"method": "r²SCAN in VASP 6.6.1 (our patched build): the doped cell's stress, less the undoped cell's and corrected for the plane waves' cutoff and the forces left on its atoms, over the host's stiffness. This is the strain that would free the cell, to first order, averaged over the dopant's orientations. It includes the free carriers' own effect. The bands below are at the undoped lattice, and the gap's further change is the undoped host's under this strain, in r²SCAN.", "known_error": "Against measured lattices, for 17 dopants in Si, Ge, diamond, GaAs, GaSb and two oxides, the median error in the strain over the dopants' density was 0.25 Å³, or 9%, with every sign right, which passed our check. In those oxides, Nb's in SrTiO₃ was 1% too large, and Sn's in In₂O₃ 37% too small. It has no layered host.", "mean_linear_strain_percent": 0.167, "by_axis_percent": {"across c": 0.139, "along c": 0.222}, "linear_strain_over_the_dopants'_density_ang3": 1.23, "gap's_further_change_eV": -0.021}, "bands": {"method": "Each method is a self-consistent run in VASP 6.6.1 (our patched build) on the structure above, with a Gaussian smearing of 0.08 eV and no spin–orbit coupling. Our own script unfolds its orbitals by projecting them on the host's Bloch states. A doped cell's band edge is where most of the weight of the host's edge state has gone, so the dopant's own states may lie in the gap beyond it. Where the dopant splits degenerate states, an edge or valley is the mean of those that fold onto one k-point of the cell. Changes are from the same cell with no dopant, and an edge's own shift is against the mean potential at the cores of the host's atoms beyond the dopant's neighbours. A share on an atom is that of the weight within all the atoms' spheres. Carriers count as free where over half of their orbital (or 35%, if that gives a whole number of them) lies on the host's few states nearest the edge, or nearly all on its nearest dozen, and the edge itself holds some. Two filled orbitals that share one such state evenly count as one. The plane waves reach 430 eV, with the PAW files Ga_d_GW, Hf_pv, In_d_GW, O_GW and Zn_GW. The undoped host's Fermi surface for that many carriers comes from fine k-meshes of its primitive cell, in the same method, at 0 K, and gives the rigid bands' values. The unfolded band's shift and slope at one pair of k-points then give the values with the dopant, and those with the same carriers in a uniform background in its place. Those points lie away from the array's Bragg planes, on HSE06's surface for the nearest of 0.5, 1, 2 or 3 carriers in the cell. An ordered array also slows an orbital just by mixing in the host's states that it folds nearby, as a random alloy wouldn't. So the slope is divided by that which the same mixture of up to 14 of the nearest would have in the rigid bands. The Fermi level and the edges keep the array's repulsion between those states, except among nearly level ones, whose mean is taken. The optical mass is ne²/ε₀ωp², with ωp unscreened, so a measured plasma edge lies lower by about √ε∞. It has no enhancement by phonons. None of these functionals has the carriers' dynamical screening, which narrows a real doped crystal's gap, and only the hybrid has part of their exchange. The absorption edge is the lowest vertical transition that the carriers don't block, whether or not it's allowed, with no excitons or band tails. The band that holds no carriers is taken to shift as its edge does. The array folds host states near the conduction edge onto each other, and the dopant's self-consistent potential mixes them. The scattering potential is the root-mean-square matrix element between those that first become nearly level, about 1.51 eV from the edge and 0.73 Å⁻¹ apart, times the cell's volume. Where a second band is nearly level at the same wavevector, the mean includes the element with it too, which may be zero by symmetry. In the Born approximation the rate of scattering between them goes as its square. It isn't a mobility, and says nothing of scattering between other states. It's left out where the dopant mixes them strongly with further levels. Levels are from the doped cell's valence edge, and their ranges are over the k-points that were run. The dopant's own are the states with over a quarter of their weight on it, within the energies that were looked at.", "known_error": "The masses missed our check against measured plasma energies: for 10 pairs of host and dopant, HSE06's median error was 32%, and the meta-GGAs' 19 to 34%. In HSE06, Mo in In₂O₃ got no mass, and counts as a miss. P in Ge was within 1%, Sn in In₂O₃ about 10% too light, C in GaAs 45% too heavy, and Nb in SrTiO₃ 65% too light. Two labs' masses for Al in ZnO themselves differ by a factor of 1.8. The rise of the absorption edge, or of the Fermi level over the valence edge, missed our check: for 10 donors in oxides and GaN, HSE06's was always above the measured one, by a median of 0.24 eV, or 82%, and the meta-GGAs' by 0.23 to 0.29 eV. It had the right order in 39 of the 41 pairs of one lab's samples that differ by over 0.05 eV. The gap's narrowing by carriers missed our check: for Si in β-Ga₂O₃ and Zn in GaAs, HSE06 gave only about 12% of that inferred from measurements, and the meta-GGAs about 5%. In our tests on F in ZnO and Al in Si, a cutoff of 620 eV with finer grids moved the meta-GGAs' change of gap, Fermi level and mass by at most 1%. For Al in 54 atoms of Si, a finer k-mesh moved HSE06's by 3%, 1% and under 1%. The array's shape matters. For 147 dopants in two shapes of cell, scaled to one concentration, r²SCAN's change of gap differed by a median of 0.012 eV (28% of it), and for one in ten by over 0.04 eV, or more than its own size. Between two shapes of cell, for 120 donors and acceptors in r²SCAN, the dopant's effect on the Fermi level differed by a median of 0.006 eV (2% of its depth), and for one in ten by over 0.04 eV (9%). Its effect on the mass differed by under 4% of the mass for nine in ten.", "HSE06, a screened hybrid": {"k_mesh": "2×2×2, shifted off Γ", "spin": "It was run without spin.", "outcome": "Each dopant gives 1 free electron to the host's conduction band, or 1.4×10²¹ cm⁻³.", "undoped_gap_eV": 2.995, "gap_change_eV": -0.089, "conduction_edge": {"shift_eV": -0.084, "weight_kept_percent": 99, "on_the_dopant_percent": 1.2}, "valence_edge": {"shift_eV": 0.005, "weight_kept_percent": 99, "on_the_dopant_percent": 0.1}, "free_electrons": {"with_the_dopant": {"fermi_level_above_the_conduction_edge_eV": 1.322, "fermi_level_above_the_valence_edge_eV": 4.228, "absorption_edge's_rise_eV": 1.242, "optical_mass_in_electron_masses": 0.455, "unscreened_plasma_energy_eV": 2.03}, "undoped_in_a_uniform_background": {"gap_change_eV": -0.13, "fermi_level_above_the_conduction_edge_eV": 1.374, "absorption_edge's_rise_eV": 1.253, "optical_mass_in_electron_masses": 0.441, "unscreened_plasma_energy_eV": 2.06}, "undoped_with_rigid_bands": {"fermi_level_above_the_conduction_edge_eV": 1.329, "absorption_edge's_rise_eV": 1.338, "optical_mass_in_electron_masses": 0.453, "optical_mass_by_axis": {"across c": 0.424, "along c": 0.526}, "unscreened_plasma_energy_eV": 2.04, "states_at_the_fermi_level_per_eV_cm3": 2e+21}}, "band_at_the_fermi_surface": {"slope_over_the_undoped_band's": 1.0, "with_only_the_seven_nearest_put_down_to_the_array": 0.99, "with_the_array's_own_slowing": 0.99, "weight_kept_percent": 97, "on_the_dopant_percent": 1.2, "mostly_in_its_shell": "d", "on_the_replaced_atom_when_undoped_percent": 2.9}, "scattering_potential_for_electrons_eV_ang3": 43.0}, "r²SCAN, a meta-GGA": {"k_mesh": "5×5×5, through Γ", "spin": "It was run without spin.", "outcome": "Each dopant gives 1 free electron to the host's conduction band, or 1.4×10²¹ cm⁻³.", "undoped_gap_eV": 1.749, "gap_change_eV": 0.036, "conduction_edge": {"shift_eV": 0.048, "weight_kept_percent": 99, "on_the_dopant_percent": 1.2}, "valence_edge": {"shift_eV": 0.012, "weight_kept_percent": 99, "on_the_dopant_percent": 0.0}, "free_electrons": {"with_the_dopant": {"fermi_level_above_the_conduction_edge_eV": 1.288, "fermi_level_above_the_valence_edge_eV": 3.072, "absorption_edge's_rise_eV": 1.332, "optical_mass_in_electron_masses": 0.479, "unscreened_plasma_energy_eV": 1.98}, "undoped_in_a_uniform_background": {"gap_change_eV": -0.002, "fermi_level_above_the_conduction_edge_eV": 1.344, "absorption_edge's_rise_eV": 1.351, "optical_mass_in_electron_masses": 0.463, "unscreened_plasma_energy_eV": 2.01}, "undoped_with_rigid_bands": {"fermi_level_above_the_conduction_edge_eV": 1.338, "absorption_edge's_rise_eV": 1.346, "optical_mass_in_electron_masses": 0.464, "optical_mass_by_axis": {"across c": 0.444, "along c": 0.512}, "unscreened_plasma_energy_eV": 2.01, "states_at_the_fermi_level_per_eV_cm3": 2.1e+21}}, "band_at_the_fermi_surface": {"slope_over_the_undoped_band's": 0.97, "with_only_the_seven_nearest_put_down_to_the_array": 0.97, "with_the_array's_own_slowing": 0.96, "weight_kept_percent": 97, "on_the_dopant_percent": 1.2, "mostly_in_its_shell": "d", "on_the_replaced_atom_when_undoped_percent": 3.0}, "scattering_potential_for_electrons_eV_ang3": 37.0, "dopant's_own_levels": [{"shell": "d", "lies": "in the conduction band", "mean_eV": 5.1, "range_eV": [4.64, 5.68], "filled_percent": 0, "on_the_dopant_percent": 42}], "energies_looked_at_eV": [-1.2, 5.3]}, "TASK, a meta-GGA made for band gaps": {"k_mesh": "5×5×5, through Γ", "spin": "It was run without spin.", "outcome": "Each dopant gives 1 free electron to the host's conduction band, or 1.4×10²¹ cm⁻³.", "undoped_gap_eV": 2.672, "gap_change_eV": -0.001, "conduction_edge": {"shift_eV": 0.009, "weight_kept_percent": 99, "on_the_dopant_percent": 1.1}, "valence_edge": {"shift_eV": 0.011, "weight_kept_percent": 99, "on_the_dopant_percent": 0.0}, "free_electrons": {"with_the_dopant": {"fermi_level_above_the_conduction_edge_eV": 1.21, "fermi_level_above_the_valence_edge_eV": 3.88, "absorption_edge's_rise_eV": 1.219, "optical_mass_in_electron_masses": 0.487, "unscreened_plasma_energy_eV": 1.97}, "undoped_in_a_uniform_background": {"gap_change_eV": -0.034, "fermi_level_above_the_conduction_edge_eV": 1.262, "absorption_edge's_rise_eV": 1.239, "optical_mass_in_electron_masses": 0.47, "unscreened_plasma_energy_eV": 2.0}, "undoped_with_rigid_bands": {"fermi_level_above_the_conduction_edge_eV": 1.249, "absorption_edge's_rise_eV": 1.26, "optical_mass_in_electron_masses": 0.474, "optical_mass_by_axis": {"across c": 0.443, "along c": 0.549}, "unscreened_plasma_energy_eV": 1.99, "states_at_the_fermi_level_per_eV_cm3": 2.1e+21}}, "band_at_the_fermi_surface": {"slope_over_the_undoped_band's": 0.97, "with_only_the_seven_nearest_put_down_to_the_array": 0.97, "with_the_array's_own_slowing": 0.96, "weight_kept_percent": 97, "on_the_dopant_percent": 1.1, "mostly_in_its_shell": "d", "on_the_replaced_atom_when_undoped_percent": 2.8}, "scattering_potential_for_electrons_eV_ang3": 45.0, "dopant's_own_levels": [{"shell": "d", "lies": "in the conduction band", "mean_eV": 5.86, "range_eV": [5.36, 6.61], "filled_percent": 0, "on_the_dopant_percent": 45}], "energies_looked_at_eV": [-1.2, 6.2]}, "LAK, a meta-GGA made for gaps and bonding": {"k_mesh": "5×5×5, through Γ", "spin": "It was run without spin.", "outcome": "Each dopant gives 1 free electron to the host's conduction band, or 1.4×10²¹ cm⁻³.", "undoped_gap_eV": 1.981, "gap_change_eV": 0.042, "conduction_edge": {"shift_eV": 0.054, "weight_kept_percent": 99, "on_the_dopant_percent": 1.2}, "valence_edge": {"shift_eV": 0.013, "weight_kept_percent": 99, "on_the_dopant_percent": 0.0}, "free_electrons": {"with_the_dopant": {"fermi_level_above_the_conduction_edge_eV": 1.26, "fermi_level_above_the_valence_edge_eV": 3.284, "absorption_edge's_rise_eV": 1.311, "optical_mass_in_electron_masses": 0.478, "unscreened_plasma_energy_eV": 1.98}, "undoped_in_a_uniform_background": {"gap_change_eV": 0.017, "fermi_level_above_the_conduction_edge_eV": 1.312, "absorption_edge's_rise_eV": 1.337, "optical_mass_in_electron_masses": 0.463, "unscreened_plasma_energy_eV": 2.02}, "undoped_with_rigid_bands": {"fermi_level_above_the_conduction_edge_eV": 1.309, "absorption_edge's_rise_eV": 1.317, "optical_mass_in_electron_masses": 0.464, "optical_mass_by_axis": {"across c": 0.443, "along c": 0.511}, "unscreened_plasma_energy_eV": 2.01, "states_at_the_fermi_level_per_eV_cm3": 2.1e+21}}, "band_at_the_fermi_surface": {"slope_over_the_undoped_band's": 0.97, "with_only_the_seven_nearest_put_down_to_the_array": 0.97, "with_the_array's_own_slowing": 0.96, "weight_kept_percent": 97, "on_the_dopant_percent": 1.3, "mostly_in_its_shell": "d", "on_the_replaced_atom_when_undoped_percent": 2.9}, "scattering_potential_for_electrons_eV_ang3": 38.0, "dopant's_own_levels": [{"shell": "d", "lies": "in the conduction band", "mean_eV": 5.28, "range_eV": [4.77, 5.88], "filled_percent": 0, "on_the_dopant_percent": 45}], "energies_looked_at_eV": [-1.2, 5.5]}, "agreement": "The methods agree on the number of free carriers. At the undoped lattice the gap narrows in HSE06, and widens in r²SCAN and LAK, and changes by no more than 0.01 eV in TASK. Against the rigid bands', the optical mass changes by no more than 8% in HSE06, r²SCAN, TASK and LAK."}, "run_times": ["PBEsol relaxation of a doped cell in VASP, 6 runs (63 atoms): 411 to 732 s each on 8 vCPUs (AMD EPYC, Intel Xeon).", "r²SCAN relaxation of a doped cell in VASP, 15 runs (63 atoms): 705 to 9,971 s each on 32 vCPUs (AMD EPYC, Intel Xeon).", "r²SCAN bands of the doped cell in VASP (63 atoms): 2,779 s on 32 vCPUs (AMD EPYC).", "r²SCAN stress of the doped cell in VASP (63 atoms): 4,929 s on 32 vCPUs (AMD EPYC).", "r²SCAN stress of the undoped cell in VASP (63 atoms): 3,792 s on 32 vCPUs (AMD EPYC).", "r²SCAN bands of the undoped cell in VASP (63 atoms): 2,263 s on 32 vCPUs (AMD EPYC).", "r²SCAN bands of the undoped cell with carriers in a uniform background in VASP (63 atoms): 2,370 s on 32 vCPUs (AMD EPYC).", "TASK bands of the doped cell in VASP (63 atoms): 3,855 s on 32 vCPUs (AMD EPYC).", "TASK bands of the undoped cell in VASP (63 atoms): 4,301 s on 32 vCPUs (AMD EPYC).", "TASK bands of the undoped cell with carriers in a uniform background in VASP (63 atoms): 6,111 s on 32 vCPUs (AMD EPYC).", "LAK bands of the doped cell in VASP (63 atoms): 1,812 s on 32 vCPUs (AMD EPYC).", "LAK bands of the undoped cell in VASP (63 atoms): 1,437 s on 32 vCPUs (Intel Xeon).", "LAK bands of the undoped cell with carriers in a uniform background in VASP (63 atoms): 2,678 s on 32 vCPUs (AMD EPYC).", "HSE06 bands of the doped cell in VASP (63 atoms): 7,533 s on 32 vCPUs (AMD EPYC).", "HSE06 bands of the undoped cell in VASP (63 atoms): 5,249 s on 32 vCPUs (AMD EPYC).", "HSE06 bands of the undoped cell with carriers in a uniform background in VASP (63 atoms): 11,354 s on 32 vCPUs (Intel Xeon)."]}